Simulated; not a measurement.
{"formula": "Y4Sb3P", "space_group": "Cmmm", "property": "relaxed structure and formation energy", "method": {"name": "r²SCAN+rVV10", "program": "dft"}, "notes": ["A learned potential took the relaxation's first steps, and DFT finished it. No distortion of lower symmetry was looked for, except any that an order of spins or orbitals brings, so the crystal may be unstable against one.", "The values with spin–orbit coupling rest on a further run, with no atom moved. All the others leave it out.", "The hull is built from a list of measured and predicted phases of these elements, in the same method. Most of those were relaxed by a learned potential and then loosely by DFT, which in a few left the potential's cell as it was.", "In our tests the cohesive energies of 22 transition metals missed by 0.4 eV per atom on average, and a compound carries its elements' errors in proportion.", "The states at the Fermi level are averaged over about 0.1 eV.", "A label such as Y1 counts that element's sites, in the structure's order.", "Our list of phases has no other structure of this formula, so none was compared."], "values": {"formation_energy_eV_per_atom": -1.48, "energy_above_hull_meV_per_atom": 45, "cohesive_energy_eV_per_atom": 5.14, "band_gap_eV": 0.0, "states_at_fermi_level_per_eV_per_atom": 0.12, "unenhanced_sommerfeld_coefficient_mJ_per_K2_per_mol_of_atoms": 0.28, "density_g_per_cm3": 5.62, "volume_Å3_per_atom": 27.77, "magnetic_order": "none", "formation_energy_with_spin_orbit_eV_per_atom": -1.482, "band_gap_with_spin_orbit_eV": 0.0, "states_at_fermi_level_with_spin_orbit_per_eV_per_atom": 0.12, "dimensions_of_bonding": 3, "is_polar": false, "nearest_neighbours_Å": {"Y–P": 2.92, "Y–Sb": 3.03}, "neighbours": {"Y1": "2 P at 2.94 Å and 4 Sb (2 at 3.03 and 2 at 3.12 Å)", "Y2": "1 P at 2.92 Å and 5 Sb (4 at 3.03 and 1 at 3.13 Å)", "Sb1": "6 Y (4 at 3.12 and 2 at 3.13 Å) [octahedron, angles 86 to 94°]", "Sb2": "6 Y at 3.03 Å [octahedron, angles 86 to 94°]", "P": "6 Y (2 at 2.92 and 4 at 2.94 Å) [PY₆ octahedron, angles 87 to 93°]"}, "lowest_mixture_of_other_formulas": [{"formula": "YSb", "space_group": "Fm-3m", "share_of_atoms": 0.75, "formation_energy_eV_per_atom": -1.405, "structure_is_from": "the Materials Project"}, {"formula": "YP", "space_group": "Fm-3m", "share_of_atoms": 0.25, "formation_energy_eV_per_atom": -1.885, "structure_is_from": "the Materials Project"}], "energy_above_that_mixture_meV_per_atom": 45}, "structure": {"cell": {"a": 8.591, "b": 12.108, "c": 4.271}, "sites": [["Y", "4g", 0.2346, 0, 0], ["Y", "4j", 0, 0.2415, 0.5], ["Sb", "2c", 0.5, 0, 0.5], ["Sb", "4e", 0.25, 0.25, 0], ["P", "2d", 0, 0, 0.5]], "relaxed_in": "r²SCAN+rVV10", "before_relaxation": {"source": "a calculated one from the Alexandria database", "space_group": "Cmmm", "cell": {"a": 8.644, "b": 12.163, "c": 4.279}, "sites": [["Y", "4g", 0.2332, 0, 0], ["Y", "4j", 0, 0.2409, 0.5], ["Sb", "2c", 0.5, 0, 0.5], ["Sb", "4e", 0.25, 0.25, 0], ["P", "2d", 0, 0, 0.5]]}}, "notes_on_the_results": {"notes": ["The formation energy is relative to hcp Y (ferromagnetic in r²SCAN+rVV10, unlike the real metal; the moments lower that metal by about 40 meV per Y atom), rhombohedral Sb and black P (measured enthalpies usually start from red P or else from white P, which lies higher).", "No lower state came from starting with parallel spins.", "Its electrons could fill whole bands, but these overlap the next by at least 0.94 eV."], "on_the_method": {"known_error": "On compounds with a large volume per atom in our tests, it missed measured formation enthalpies by 0.06 eV per atom and volumes by 1.7% on average. Its competing phases and elements may have used any of our builds. Put on one zero, their energies agreed within 0.13 meV per atom in nine of ten, but about one magnetic run in fifty ended in another state."}}, "run_times": {"relaxation_and_ground_state": ["The learned potential PET-MAD, first guess at the structure, which DFT may not use (8 atoms): 15 s on 4 vCPUs (AMD EPYC).", "r²SCAN+rVV10 single point, 5 runs (8 atoms): from 8 s (128 k-points, light settings) to 18 s (384 k-points) on 4 vCPUs (AMD EPYC), summing to 65 s.", "r²SCAN+rVV10 relaxation (8 atoms, 180 k-points, 5 steps): 11 s on 16 vCPUs (AMD EPYC).", "r²SCAN+rVV10 single point with band energies (8 atoms, 224 k-points, bands at 168 k-points): 9 s on 16 vCPUs (AMD EPYC).", "r²SCAN+rVV10 single point with density of states (8 atoms, 105 k-points, 840-point k-mesh for the density of states): 10 s on 16 vCPUs (AMD EPYC).", "r²SCAN+rVV10+SOC single point with density of states (8 atoms, 105 k-points, 840-point k-mesh for the density of states): 19 s on 16 vCPUs (AMD EPYC).", "Together these used 18 vCPU-minutes."]}}